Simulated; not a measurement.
{"formula": "Mg2Ga9Al", "space_group": "P4/mmm", "property": "electric field gradients and quadrupole couplings", "method": {"name": "r²SCAN", "program": "dft", "known_error": "In our tests on 74 crystals, 83 quadrupole couplings of various elements lay typically 10% from the measured ones, and within 25% four times in five, though small ones can be far off."}, "caution": "Some of these results are doubtful; see the notes after them.", "structure": {"cell": {"a": 4.143, "c": 12.319}, "sites": [["Mg", "2g", 0, 0, 0.3323], ["Ga", "1c", 0.5, 0.5, 0], ["Ga", "2e", 0, 0.5, 0.5], ["Ga", "2h", 0.5, 0.5, 0.3332], ["Ga", "4i", 0, 0.5, 0.162], ["Al", "1a", 0, 0, 0]], "relaxed_in": "r²SCAN", "starting_structure": "a calculated one from the Alexandria database"}, "values": {"sites": null}, "ground_state": {"method": "r²SCAN", "program": "dft", "energy_above_hull_meV_per_atom": 95, "magnetic_order": "none"}, "notes_on_the_results": {"notes": ["The gradients are for atoms at rest. Vzz is the tensor's principal value of largest size, in 10²¹ V/m², and η its asymmetry. C_Q is the size of eQVzz/h, for ²⁷Al, which has spin 5/2 and Q = +146.6 mb (Stone, IAEA, INDC(NDS)-0833, 2021). A site's number counts its element's sites in the structure's order. None is given as a value, since a gradient at Al didn't settle.", "The gradient at Al didn't settle, since its Vzz of about 0.00 changes by 0.07 on a coarser mesh of k-points.", "Vzz at other sites: Mg −0.04, Ga1 +0.60, Ga2 +2.38, Ga3 +2.60, Ga4 +2.45.", "At another element's site that isn't called unsure, a coarser mesh of k-points may change the gradient by up to a quarter, or by 0.04 × 10²¹ V/m² where it is small."]}, "run_times": {"this_property": ["r²SCAN single point with electric field gradients (12 atoms, 968 k-points): 11 s on 16 vCPUs (AMD EPYC).", "r²SCAN single point with electric field gradients (12 atoms, 432 k-points): 17 s on 4 vCPUs (AMD EPYC).", "Together these used 4.1 vCPU-minutes."]}}